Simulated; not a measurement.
{"formula": "Zn2PN3", "space_group": "Cmc2_1", "property": "relaxed structure and ground state", "method": {"name": "LDA", "program": "dft", "in_general": "The crystal is relaxed with density functional theory in a plane-wave PAW code, using LDA, the local density approximation, with spin. DFT starts from a learned potential's guess (PET-MAD or PET-OMat) where that lies near the starting structure, and from the starting structure too where the guess goes far. A few collinear magnetic orders are tried wherever a moment survives, and the relaxation keeps the starting symmetry unless such an order lowers it. All this is at 0 K, for perfectly ordered crystals, without zero-point energy, spin–orbit coupling, a Hubbard U or long-range dispersion forces.", "caveats": ["Its PAW files were made for PBE, and in tests two programs' LDA formation energies typically differed by 0.01 eV per atom, and by 0.02 in oxides."]}, "structure": {"cell": {"a": 9.201, "b": 5.369, "c": 4.9}, "sites": [["Zn", "8b", 0.1647, 0.16, 0], ["P", "4a", 0, 0.3391, 0.4864], ["N", "4a", 0, 0.3786, 0.8335], ["N", "8b", 0.1459, 0.194, 0.401]], "relaxed_in": "LDA", "starting_structure": "a calculated one from the Materials Project", "before_relaxation": {"space_group": "Cmc2_1", "cell": {"a": 9.332, "b": 5.45, "c": 4.93}, "sites": [["Zn", "8b", 0.1648, 0.1592, 0], ["P", "4a", 0, 0.3404, 0.4871], ["N", "4a", 0, 0.3821, 0.8326], ["N", "8b", 0.1441, 0.1962, 0.4048]]}}, "values": {"volume_Å3_per_atom": 10.08, "density_g_per_cm3": 5.59, "formation_energy_eV_per_atom": -0.685, "band_gap_eV": 2.95, "least_direct_gap_eV": 3.62, "magnetic_order": "none"}, "notes_on_the_results": {"notes": ["Relaxed Zn₂PN₃: space group Cmc2_1, 12 atoms in the primitive cell, 10.08 Å³ per atom, 5.59 g/cm³", "Neighbours: Zn has 4 N (2 at 1.97, 1 at 1.98 and 1 at 2.08 Å) [ZnN₄ tetrahedron, angles 106 to 114°]. P has 4 N (2 at 1.61, 1 at 1.69 and 1 at 1.71 Å). N1 has 2 P at 1.69 and 1.71 Å (123° apart) and 2 Zn at 2.08 Å. N2 has 1 P at 1.61 Å and 3 Zn (2 at 1.97 and 1 at 1.98 Å). The shortest Zn–Zn distance is 2.99 Å.", "Formation energy: −0.685 eV per atom, from hcp Zn (space group P6_3/mmc), black P (space group Cmce; measured enthalpies usually start from red P or else from white P, which lies higher) and N₂ molecules.", "Magnetism: no moments survive from a start with parallel spins.", "Band gap (LDA): 2.95 eV, indirect, from a point near k = (1, 0.32, 0) to Γ. The least direct gap is 3.62 eV, at Γ. Here k is in the reciprocal axes of the conventional cell."]}, "run_times": {"this_calculation": ["LDA single point, 2 runs (12 atoms): 14 s (96 k-points, spin-polarised) and 14 s (300 k-points) on 4 vCPUs (Intel Xeon).", "LDA relaxation (12 atoms, 96 k-points, 7 steps): 13 s on 4 vCPUs (Intel Xeon).", "LDA single point with band energies, 3 runs (12 atoms, 96 k-points): from 7 s (bands at 23 k-points) to 19 s (bands at 101 k-points) on 4 vCPUs (AMD EPYC), summing to 33 s.", "Together these used 4.9 vCPU-minutes."]}}